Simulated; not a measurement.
{"formula": "ScMgPd2Ga2", "space_group": "P-3m1", "property": "plasma frequency and Fermi velocity", "method": {"name": "r²SCAN", "program": "The DFT code and BoltzTraP2 26.3.1", "known_error": "In our tests on 28 metals, its plasma frequencies missed the measured ones by 13% in the median and were mostly too high, most of all in the magnets Fe and FeSn, at 1.7 and 2.6 times the measured."}, "notes": ["BoltzTraP2 interpolated the bands from 602 irreducible k-points. The sums over the Fermi surface are at 300 K, without spin–orbit coupling. The plasma frequency is Drude's, unscreened. All electrons are taken to have one mean free path λ, which isn't calculated. Correlations that make electrons heavier are left out."], "structure": {"cell": {"a": 4.376, "c": 6.055}, "sites": [["Sc", "1a", 0, 0, 0], ["Mg", "1b", 0, 0, 0.5], ["Pd", "2d", "1/3", "2/3", 0.2623], ["Ga", "2d", "1/3", "2/3", 0.7453]], "relaxed_in": "r²SCAN", "starting_structure": "a calculated one from the Alexandria database"}, "values": {"plasma_frequency_eV": 6.18, "rms_fermi_velocity_1e5_m_per_s": 7.43, "resistivity_times_mean_free_path_1e-16_ohm_m2": 9.9, "lowest_plasma_frequency_eV": 6.17, "highest_plasma_frequency_eV": 6.2, "resistivity_times_mean_free_path_along_best_axis_1e-16_ohm_m2": 9.76, "resistivity_times_mean_free_path_along_worst_axis_1e-16_ohm_m2": 10.2}, "ground_state": {"method": "r²SCAN", "program": "dft", "energy_above_hull_meV_per_atom": 48, "magnetic_order": "none"}, "notes_on_the_results": {"notes": ["The plasma frequency is 6.17 eV in the ab plane and 6.20 along c, with a root mean square of 6.18. On their own k-mesh, these sums have 0.44 states per eV and atom at the Fermi level.", "The resistivity times λ is 9.76 × 10⁻¹⁶ Ω m² in the ab plane and 10.2 along c, with a harmonic mean of 9.90."]}, "run_times": {"this_property": ["r²SCAN single point with band energies, 4 runs (6 atoms, 486 k-points): from 14 s (bands at 98 k-points) to 23 s (bands at 320 k-points) on 4 vCPUs (AMD EPYC), summing to 71 s.", "r²SCAN single point with band energies (6 atoms, 486 k-points, bands at 602 k-points): 9 s on 16 vCPUs (AMD EPYC).", "BoltzTraP2, band interpolation and Boltzmann transport, 3 runs (6 atoms, 6 bands): from 8 s (98 irreducible k-points) to 11 s (602 irreducible k-points) on 4 vCPUs (AMD EPYC), summing to 28 s.", "Together these used 9.0 vCPU-minutes."]}}